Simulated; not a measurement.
{"formula": "HgSnS", "space_group": "P3m1", "property": "band gap under pressure", "method": {"name": "r²SCAN+rVV10, from cells of slightly less and more volume with the shape and atoms relaxed, at 0 K", "program": "dft", "known_error": "In our tests of r²SCAN on nine mostly stiff crystals without moments, the gap's dE/d ln V was on average 1.0 eV from the measured one and its dE/dP 7 meV per GPa, though a soft crystal's error per GPa can be many times that."}, "notes": ["Its molecules, chains or layers are only weakly bound to one another, so the modulus, and any slope per GPa, is rough.", "The slopes leave out spin–orbit coupling, which can change them."], "caution": "The crystal's structure or ground state is in some doubt; see the notes after the results.", "structure": {"cell": {"a": 3.705, "c": 7.263}, "sites": [["Hg", "1a", 0, 0, 0], ["Sn", "1b", "1/3", "2/3", 0.4065], ["S", "1c", "2/3", "1/3", 0.6091]], "relaxed_in": "r²SCAN+rVV10", "starting_structure": "a calculated one from the Alexandria database"}, "values": {"gap_slope_with_pressure_meV_per_GPa": -542, "gap_slope_with_log_volume_eV": 10.1, "least_direct_gap_slope_with_log_volume_eV": 5.3, "hydrostatic_bulk_modulus_GPa": 18.6}, "ground_state": {"method": "r²SCAN+rVV10", "program": "dft", "energy_above_hull_meV_per_atom": 133, "band_gap_eV": 0.45, "band_gap_with_spin_orbit_eV": 0.39, "magnetic_order": "none"}, "notes_on_the_results": {"notes": ["With 2% less and more volume (steps of 0.02 in ln V), and the shape and atoms relaxed, the pressure changes by +0.40 and −0.35 GPa, which is a bulk modulus of 18.6 GPa. Each 1% of volume changes a by 0.11% and c by 0.79%.", "The r²SCAN+rVV10 gap changes by −207 meV when squeezed and by +197 meV when stretched, so dE/d ln V is 10.10 eV and dE/dP is −542.1 meV per GPa.", "The least direct gap changes by −106 meV when squeezed and by +105 meV when stretched, so its dE/d ln V is 5.30 eV and its dE/dP is −284.2 meV per GPa.", "The remaining notes are on the crystal's structure and ground state.", "Another structure of this formula, one from Alexandria in space group P2_1/m, lies 41 meV per atom below the crystal.", "In r²SCAN+rVV10, a gap as narrow as this crystal's is often half the real one, or less."]}, "run_times": {"this_property": ["r²SCAN+rVV10 relaxation in a fixed cell, 7 runs (3 atoms, 500 k-points): from 7 s (1 step) to 16 s (5 steps) on 4 vCPUs (AMD EPYC), summing to 75 s.", "r²SCAN+rVV10 single point with band energies, 3 runs (3 atoms, 375 k-points, bands at 52 k-points): 7 to 8 s each on 4 vCPUs (AMD EPYC), summing to 23 s.", "Together these used 6.5 vCPU-minutes."]}}